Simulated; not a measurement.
{"formula": "Ba2CoSbO6", "space_group": "C2/m", "property": "band gap", "method": {"name": "HSE06, without phonons or spin–orbit coupling, but for the values that name the coupling", "program": "dft", "known_error": "In our tests on 44 magnetic insulators of 3d metals, HSE06 missed the measured gap, mostly an edge of absorption, by 0.7 eV on average, and was usually too wide."}, "notes": ["Those differ slightly, which adds to the error of any difference between the runs, and can by itself fail a check.", "Whether the gap is direct is judged in the zone of the magnetic cell, which is twice as large as the crystal's primitive cell and folds its bands.", "Excitations within a partly filled d shell can absorb light far below this gap.", "That is with the moments along c, and is only an estimate, since a magnet's band edges may be other states in the two methods.", "The remaining notes are on the crystal's structure and ground state.", "r²SCAN+U can choose the wrong magnetic order, or give one to a crystal that really has none."], "values": {"band_gap_eV": 2.63, "gap_type": "direct", "least_direct_gap_eV": 2.63, "band_gap_with_spin_orbit_eV": 2.62, "sizes_of_the_largest_moments_within_atomic_spheres_μB": {"Co": 3.07, "O": 0.15}}, "structure": {"cell": {"a": 9.926, "b": 5.833, "c": 10.168, "beta": 110.03}, "sites": [["Ba", "4i", 0.1295, 0, 0.396], ["Ba", "4i", 0.2921, 0, 0.8597], ["Co", "2a", 0, 0, 0], ["Co", "2d", 0, 0.5, 0.5], ["Sb", "4i", 0.4038, 0, 0.2288], ["O", "4i", 0.1916, 0, 0.1287], ["O", "4i", 0.3956, 0, 0.6302], ["O", "8j", 0.0584, 0.2552, 0.8845], ["O", "8j", 0.1207, 0.278, 0.6285]], "relaxed_in": "r²SCAN+U (U = 2.3 eV on Co)", "starting_structure": "a guess, made by putting other elements into another crystal's structure, and relaxing or resizing it with learned potentials"}, "ground_state": {"method": "r²SCAN+U", "program": "dft", "energy_above_hull_meV_per_atom": 0, "band_gap_eV": 1.36, "band_gap_with_spin_orbit_eV": 1.35, "magnetic_order": "antiferromagnetic"}, "notes_on_the_results": {"notes": ["The gap with spin–orbit coupling is HSE06's, less the 0.01 eV that the coupling takes from the gap in r²SCAN+U on this structure.", "The remaining notes are on the crystal's structure and ground state.", "In r²SCAN+U, a start with 1 of a cell's 2 Co atoms switched from high to low spin, beside the 1 that is at low spin in the ground state too, relaxes to about 500 meV per switched Co above the ground state.", "In r²SCAN+U, the closest state found with a higher spin on some of its Co lies 727 meV per such Co above the ground state. The balance between spin states depends strongly on the U, so the real crystal may be in another.", "Its competing phases had fewer starts in their searches, so one with Co may have a lower state too, which would raise the energy above the hull."]}, "run_times": {"this_property": ["HSE06 single point with band energies (40 atoms, 18 k-points, bands at 8 k-points, spin-polarised): 2.6 min on 32 vCPUs (Intel Xeon).", "PBEsol+U single point (40 atoms, 9 k-points, spin-polarised): 45 s on 4 vCPUs (Intel Xeon).", "PBEsol+U single point (40 atoms, 9 k-points, spin-polarised): 79 s on 16 vCPUs (Intel Xeon).", "PBEsol+U search for the lowest filling of the orbitals (40 atoms, 9 k-points, spin-polarised, light settings): 10 min on 4 vCPUs (Intel Xeon).", "HSE06 single point with band energies (40 atoms, 18 k-points, bands at 8 k-points, spin-polarised): 42 min on 32 vCPUs (Intel Xeon).", "Together these used 25 vCPU-hours."]}}